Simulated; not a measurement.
{"formula": "NaSrRuO4", "space_group": "I4mm", "property": "magnetic ground state among collinear orders", "method": {"name": "r²SCAN", "program": "dft", "known_error": "On insulators without a U in our tests, it told rightly whether a magnet has a net moment or is an antiferromagnet in 124 of 135, missed measured ordered moments by 0.4 μB on average, and gave an order to 9 of 22 that really have none. Its competing phases and elements may have used any of our builds. Put on one zero, their energies agreed within 0.13 meV per atom in nine of ten, but about one magnetic run in fifty ended in another state."}, "notes": ["The moments are spins alone, and a site's is that within a sphere whose radius is about 0.4 of its atom's shortest bond. That holds only a third to three quarters of a 4d or 5d ion's spin.", "A label such as O1 counts that element's sites, in the structure's order."], "caution": "Some of these results are doubtful; see the notes after them.", "structure": {"cell": {"a": 3.839, "c": 12.424}, "sites": [["Na", "2a", 0, 0, 0], ["Sr", "2a", 0, 0, 0.3013], ["Ru", "2a", 0, 0, 0.6454], ["O", "2a", 0, 0, 0.494], ["O", "2a", 0, 0, 0.8076], ["O", "4b", 0, 0.5, 0.1526]], "relaxed_in": "r²SCAN", "starting_structure": "a calculated one from the Alexandria database"}, "values": {"magnetic_order": "antiferromagnetic", "kind_of_order_is_decided_in_this_method": true, "net_moment_μB_per_formula_unit": 0.0, "site_moments_μB": {"Ru": [1.34, -1.34], "O1": [0.24, -0.24], "O2": [0.1, -0.1]}, "list_of_orders": [{"order": "the ground state's order (spins opposed in all of the Ru–Ru pairs at 3.86 Å and half at 6.75 Å)", "energy_meV_per_magnetic_atom": -100}, {"order": "spins opposed in half of the Ru–Ru pairs at 3.86 Å and half at 6.75 Å", "energy_meV_per_magnetic_atom": -43}, {"order": "spins opposed in none of the Ru–Ru pairs at 3.86 Å and all at 6.75 Å", "energy_meV_per_magnetic_atom": -0.6}, {"order": "parallel spins", "energy_meV_per_magnetic_atom": 0}]}, "ground_state": {"method": "r²SCAN", "program": "dft", "energy_above_hull_meV_per_atom": 47}, "notes_on_the_results": {"notes": ["By their coarse meshes of k-points, the list's energies can be several meV off.", "Spins are opposed in all of the Ru–Ru pairs at 3.84 Å and in none at 5.43 Å. The spins form alternating (110) layers, 2.7 Å apart. The pairs that O bridges at over 140° are Ru–O–Ru at 3.84 Å (175°), all opposed.", "This is the lowest state found from nine collinear starts. The list's distances and energies, per Ru, are from rougher runs with fewer k-points, on the structure relaxed from parallel spins. With the two compared states relaxed and with the full k-points, this state lies 109 meV per Ru below parallel spins. The list leaves out the state without moments, which lies at +548. In the list, the states at −0.6 and 0 are metals.", "Without a U, the gap in r²SCAN of a compound with moments on an open d shell can be several times too narrow.", "The ground state leaves out spin–orbit coupling, which is strong on Ru, and can change or remove the moments, and with them the order and any gap."]}}